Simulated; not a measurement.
{"formula": "SrMg2", "space_group": "P6_3/mmc", "property": "surface energy and work function", "of": {"face": "(0 0 0 1)", "terminations": ["Sr, with Mg at 0.63 Å beneath it as cut", "3 Mg, with Sr at 1.98 Å beneath it as cut"]}, "method": {"name": "r²SCAN on a slab", "program": "dft", "known_error": "In our r²SCAN tests, work functions were 0.2 eV too low on average and up to 0.7 (37 faces of 16 crystals), and five elements' mean surface energies within 21% of measurement; compounds' are untested."}, "notes": ["The surface stress is rough: in our test on one face of a metal, it went from 0.8 to 1.9 N/m with the mesh and the thickness.", "The cut breaks 24.9 Sr–Mg (3.74 to 3.79 Å), 8.3 Mg–Mg (3.20 Å) and 2.8 Sr–Sr (3.95 Å) bonds per nm², for the two new faces together.", "The slab's two sides differ, so its energy and stress are their means, and any pair of numbers is in the order of the terminations.", "The slab is bare and stoichiometric. A learned potential (PET-OMat) chose its cut and starting positions, from which r²SCAN relaxed it, with its middle held. A reconstruction may have been missed, and no other thickness was tried."], "structure": {"cell": {"a": 6.463, "c": 10.423}, "sites": [["Sr", "4f", "1/3", "2/3", 0.0604], ["Mg", "2a", 0, 0, 0], ["Mg", "6h", 0.8341, 0.6682, 0.25]], "relaxed_in": "r²SCAN", "starting_structure": "a calculated one from the Materials Project", "slab": {"atoms": 12, "thickness_A": 10.4, "surface_cell": {"a": 6.46, "b": 6.46, "gamma": 120.0}}}, "values": {"mean_surface_energy_J_per_m2": 0.67, "work_function_eV": [2.71, 3.63], "mean_tensile_surface_stress_averaged_over_directions_N_per_m": 0.2, "outer_atoms_move_out_from_slab_middle_A": [{"Sr": -0.01}, {"Mg": -0.11}]}, "ground_state": {"method": "r²SCAN", "program": "dft", "energy_above_hull_meV_per_atom": 0, "magnetic_order": "none"}, "notes_on_the_results": {"notes": ["Another cut of this face gives 0.71 J/m², as the mean of its two sides.", "Another cut of this face gives 0.69 J/m²."]}, "run_times": {"this_property": ["The learned potential PET-OMat, first guess at the structure, which DFT may not use (12 atoms): 10 s on 4 vCPUs (AMD EPYC).", "The learned potential PET-OMat, screening and relaxations of candidate slabs, 3 runs (at most 112 atoms): from 30 s (1 face) to 3.7 min (12 faces) on 16 vCPUs (AMD EPYC), summing to 5.3 min.", "r²SCAN relaxation in a fixed cell, 7 runs (cell with vacuum, 4 steps): from 12 s (12 atoms, 36 k-points) to 99 s (36 atoms, 18 k-points) on 16 vCPUs, summing to 6.2 min.", "r²SCAN single point, 10 runs: from 18 s (12 atoms, 567 k-points) to 2.7 min (72 atoms, 25 k-points, cell with vacuum) on 16 vCPUs, summing to 9.7 min.", "r²SCAN single point, 2 runs (12 atoms, 81 k-points, cell with vacuum): 38 to 43 s each on 4 vCPUs (Intel Xeon).", "Together these used 5.7 vCPU-hours.", "These runs were for 7 cuts of its faces together."]}}